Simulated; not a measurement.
{"formula": "Ac4NiRhBr2", "space_group": "P2/m", "property": "optical response and colour of a metal", "method": {"name": "r²SCAN+rVV10", "program": "dft", "known_error": "In our tests on 21 metals, its reflectance near 633 nm missed the measured one by 4 percentage points in the median, but by 19 to 28 in copper, TiN and AuAl₂, and in an earlier test by 38 in VN."}, "notes": ["The spectrum is that of independent particles, without local fields or spin–orbit coupling. The free electrons' damping isn't calculated, but taken as 0.1 eV. The transitions between bands are smeared by 0.1 eV, and their lifetimes, which would smooth peaks and dips, are left out.", "A reflectance is a flat surface's at normal incidence, and the colour is that of its mirror reflection in daylight. They and ε are means over polarisations. The film is free-standing and has that mean ε, and the sunlight is AM1.5G. The sphere is far smaller than the wavelength, and a value for a range is a mean over photon energy. The dip is the lowest clear local minimum from 390 to 750 nm, and its place is only rough.", "The lowest plasmon is taken as the first energy at which ε₁ rises through zero with an ε₂ under 2, or under 5 if that zero is sharp. The strongest peak of energy loss can lie far higher. Over 8 eV ε₁ often grazes zero, so the plasmon can be many eV wide, and another zero could have counted. Its energy hasn't been tested against measurement."], "structure": {"cell": {"a": 7.436, "b": 4.291, "c": 8.53, "beta": 106.97}, "sites": [["Ac", "2m", 0.266, 0, 0.8045], ["Ac", "2n", 0.2301, 0.5, 0.1943], ["Ni", "1a", 0, 0, 0], ["Rh", "1e", 0.5, 0.5, 0], ["Br", "1f", 0, 0.5, 0.5], ["Br", "1g", 0.5, 0, 0.5]], "relaxed_in": "r²SCAN+rVV10", "starting_structure": "a calculated one from the Alexandria database"}, "values": {"unscreened_plasma_energy_of_free_electrons_eV": 2.71, "least_unscreened_plasma_energy_over_polarisations_eV": 0.85, "polarisation_of_plasmon_and_onset": "in the direction in which the crystal conducts best", "lowest_plasmon_eV": 11.26, "interband_onset_eV": null, "reflectance_percent": {"450 nm": 33, "550 nm": 30, "633 nm": 36, "650 nm": 38}, "permittivity_at_633_nm": {"ε1": 1.8, "ε2": 7.1}, "dip_in_reflectance": {"wavelength_nm": 550, "reflectance_percent": 30}, "interband_ε2": {"0.5 eV": 16, "0.75 eV": 24, "1 eV": 21, "1.25 eV": 15, "1.5 eV": 11, "2 eV": 6.9, "3 eV": 8.5, "5 eV": 4.3}, "colour_CIELAB": {"L*": 63, "a*": 5, "b*": -2, "C*": 6}, "sunlight_absorbed_by_an_opaque_piece_percent": 55, "daylight_through_a_10_nm_film_percent": 51, "width_of_hyperbolic_range_eV": 0.06, "absorption_of_a_small_sphere_in_water_um2_per_um3": {"400 to 700 nm": 20, "700 to 1350 nm": 7.7}, "mean_interband_ε2_from_800_to_2500_nm": 18}, "ground_state": {"method": "r²SCAN+rVV10", "program": "dft", "energy_above_hull_meV_per_atom": 0, "magnetic_order": "none"}, "notes_on_the_results": {"notes": ["The free electrons' plasma energy is 2.71 eV (3.3 along b, 3.2 along a and 0.8 perpendicular to the ab plane). The plasmon is given for light polarised in the direction in which the crystal conducts best. That polarisation's ε₁ first rises through zero at 2.01 eV, but with an ε₂ of 6.3 that is too damped to count as a plasmon. The lowest zero that is sharp, or has little loss, is the plasmon at 11.26 eV.", "Up to 8 eV, the mean ε₂ of the transitions between bands has local peaks of 24 at 0.8 eV, 9.6 at 3.9 eV and 5.2 at 6.2 eV. For light polarised in the direction in which the crystal conducts best, the ε₂ of the transitions between bands is already over 1 at 0.3 eV, the lowest energy that is looked at, so no onset is given. A clear window, in which it stays under 1 just above the plasmon, is looked for only where the plasmon lies under 5 eV.", "At 633 nm, by axis, ε is −0.59 + 6.3i along b, −0.57 + 5.7i along a and 6.5 + 9.4i perpendicular to the ab plane.", "Between 0.5 and 5 eV, a small sphere of it in water absorbs with its most prominent peak at 4.89 eV, where its cross-section for each volume is 81 μm² per μm³ and ε is −0.83 + 3.9i for the polarisation that absorbs most. The sphere's plasmon needs ε₁ near −3.5 and a small ε₂.", "From 0.38 eV to 0.44 eV the crystal is hyperbolic: ε₁ is negative for one polarisation and positive for another, and in both larger in size than ε₂. The loss matters least at 0.40 eV, where ε is −50 + 37i along b and 5.1 + 3.4i perpendicular to the ab plane. Its lower end is set by the positive ε₁, and just beyond it ε is 4.0 + 4.8i perpendicular to the ab plane. Its upper end is set by the negative ε₁, and just beyond it ε is −30 + 30i along b."]}, "run_times": {"this_property": ["r²SCAN+rVV10 single point with independent-particle optics (8 atoms, 240 k-points, 128 empty bands, k·p interpolation between the k-points): 30 min on 16 vCPUs (Intel Xeon)."]}}